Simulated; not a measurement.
{"formula": "CsTlRuF6", "space_group": "Imm2", "property": "magnetic ground state among collinear orders", "method": {"name": "r²SCAN", "program": "dft", "known_error": "On insulators without a U in our tests, it told rightly whether a magnet has a net moment or is an antiferromagnet in 124 of 135, missed measured ordered moments by 0.4 μB on average, and gave an order to 9 of 22 that really have none. Its competing phases and elements may have used any of our builds. Put on one zero, their energies agreed within 0.13 meV per atom in nine of ten, but about one magnetic run in fifty ended in another state."}, "notes": ["The moments are spins alone, and a site's is that within a sphere whose radius is about 0.4 of its atom's shortest bond. That holds only a third to three quarters of a 4d or 5d ion's spin.", "A label such as F3 counts that element's sites, in the structure's order.", "The values with spin–orbit coupling rest on a further run, with no atom moved and the spins started along c. All the others leave it out.", "The magnetic orders were compared without spin–orbit coupling, which is strong on Ru, and can change which is lowest."], "caution": "Some of these results are doubtful; see the notes after them.", "values": {"magnetic_order": "antiferromagnetic", "kind_of_order_is_decided_in_this_method": false, "net_moment_μB_per_formula_unit": 0.0, "site_moments_μB": {"Ru": [1.15, -1.15], "F3": [0.04, -0.04], "F2": [0.11, -0.11], "F1": [0.11, -0.11]}, "with_spin_orbit": {"sizes_of_spin_moments_μB": {"Ru": 1.15}}, "without_it_on_the_same_k_points": {"sizes_of_spin_moments_μB": {"Ru": 1.15}}, "list_of_orders_from_another_structure_or_filling": [{"order": "spins opposed in none of the Ru–Ru pairs at 5.63 Å and 2/3 at 6.26 Å", "energy_meV_per_magnetic_atom": -134}, {"order": "the ground state's order (spins opposed in half of the Ru–Ru pairs at 5.63 Å and 2/3 at 6.26 Å)", "energy_meV_per_magnetic_atom": -133}, {"order": "spins opposed in all of the Ru–Ru pairs at 5.63 Å and 2/3 at 6.26 Å", "energy_meV_per_magnetic_atom": -127}, {"order": "parallel spins", "energy_meV_per_magnetic_atom": 0}]}, "structure": {"cell": {"a": 6.078, "b": 11.261, "c": 11.142}, "sites": [["Cs", "2a", 0, 0, 0], ["Cs", "2b", 0, 0.5, 0.1197], ["Tl", "4d", 0, 0.1712, 0.3501], ["Ru", "4d", 0, 0.2386, 0.7274], ["F", "4d", 0, 0.128, 0.6006], ["F", "4d", 0, 0.3451, 0.8589], ["F", "8e", 0.2335, 0.3283, 0.651], ["F", "8e", 0.236, 0.1486, 0.8062]], "relaxed_in": "r²SCAN", "starting_structure": "a calculated one from the Alexandria database"}, "ground_state": {"method": "r²SCAN", "program": "dft", "energy_above_hull_meV_per_atom": 36}, "notes_on_the_results": {"notes": ["By their coarse meshes of k-points, the list's energies can be several meV off.", "The runs in the list of orders had another structure, spin state or filling of the orbitals than the ground state, so their energies don't measure the coupling of its spins.", "The crystal's relaxation began in space group P312 with 9 atoms in the primitive cell, and didn't keep that symmetry.", "The magnetic order is undecided, since the lowest states are too close to rank with confidence. One of them has a net moment of 2.0 μB per formula unit, and the values are for another. Spins are opposed in all of the Ru–Ru pairs at 5.37 Å and in none at 5.89 Å. The spins form (1 −1 0) layers 2.5 to 2.8 Å apart, two up and two down.", "This is the lowest state found from 13 collinear starts. The list's distances and energies, per Ru, are from rougher runs with fewer k-points, on one structure from earlier in the search, far from the final one. With the two compared states relaxed and with the full k-points, this state lies 0.1 meV per Ru below parallel spins. The order that is lowest in the list ends 185 meV per Ru above this one. It seems to lack the change of structure that this one has. So that difference may be no coupling of the spins, and the pattern of the opposed spins is in doubt. The list leaves out further states, from +2.3 up. In the list, the state at 0 is a metal.", "Parallel spins gain 333 meV per Ru on leaving the crystal's symmetry, under which the electrons share a degenerate level's orbitals equally. That comes from filling some of those orbitals rather than others, together with the distortion, and mostly from the filling if the atoms hardly move. The comparison of the orders allows for it.", "Without a U, the gap in r²SCAN of a compound with moments on an open d shell can be several times too narrow."]}}